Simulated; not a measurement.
{"property": "adsorption energy", "adsorbate": "SiHMe3", "adsorbate_name": "trimethylsilane", "adsorbate_formula": "C3H10Si", "surface": "Mo(110), with half a layer of O in threefold hollows (2×1)", "series": ["Adsorption of trimethylsilyl compounds, Me3SiX, on Mo(110), with half a layer of O in threefold hollows (2×1), changing the group X", "Adsorption of SiHMe3 on metals with adsorbed O, changing the metal, with its usual cover of O", "Adsorption of SiHMe3 on the metals, nitrides and oxides that meet in selective deposition, changing the surface"], "definition": "The energy of the slab with one adsorbate, less those of the relaxed clean slab and the free adsorbate, so that a negative one means binding. It has no zero-point, thermal or spin–orbit term.", "method": "Plane-wave PAW DFT, with a dipole correction and Gaussian smearing of 0.2 eV, extrapolated to none. r²SCAN+rVV10 relaxed the slabs at a cutoff of 570 eV with a Γ-centred 3×3 mesh. rev-vdW-DF2 and vdW-DF2 each relaxed the lowest structure and its references again, with no search of its own (so a looser form may be lower in it) and with the slab scaled to its own lattice, at 510 eV (570 for vdW-DF2). The free adsorbate is in a box, at Γ with 0.01 eV of smearing, relaxed from a conformer that the learned potential OrbMol chose. The DFT code's cutoffs are the middle of a smooth edge, and its single points have its search for lower electronic states. The slab's runs have no spin.", "slab": "The slab was cut from the bulk crystal, with 4 atomic layers. The lowest 2 are held at the bulk's places. Its cell has 64 Mo and 8 O, and one adsorbate on one side, which is 0.89 per nm².", "search": "The learned potential PET-MAD with D3 and another learned potential proposed poses from 240 starts and 48 further moves. DFT took a few steps in 13 trials, and went on to relax 8. The search was for the whole molecule, and didn't look for its reactions, whose products may lie much lower. Starts were put in contact, so a barrier may lie between the gas and a structure here.", "known_errors": "This sort of face wasn't checked against measurements. On others r²SCAN+rVV10 mostly bound small adsorbates too strongly, with mean errors of 23% for atoms, radicals and CO on bare metals, 31% for other molecules there and 41% on bare conducting compounds. Against the RPA on its own structures, on Cu, Ru, Mo and TiN, r²SCAN+rVV10 bound molecules more strongly by 0.42 eV on average (44%, in 38 cases), and atoms and radicals by 0.45 eV (12%, in 17). rev-vdW-DF2 did so by 21% and 13%. In 70 random cases, two searches that were at least as thorough as this one differed by over 0.05 eV in five (by up to 1.2 eV, or about 50%), and in a sixth only one of them found a minimum with the molecule whole. So a lower structure is missed in a few per cent or more. In 25 cases, 1.3 to 2 times the area moved the energy by 0.02 eV on average (1%), and 0.19 at most. On ten metallic faces two more held layers moved CO's and O's energies by 0.06 eV on average (2%), and by 0.13 at most.", "notes": ["The pattern of O is borrowed from W(110)."], "adsorption_energy_eV": {"r²SCAN+rVV10": -0.94, "rev-vdW-DF2": -0.84, "vdW-DF2": -0.65}, "agreement": "The 3 functionals agree on the sign. They span 0.29 eV, or 31% of r²SCAN+rVV10's value.", "lower_product_from_another_start": {"about": "So in r²SCAN+rVV10 the whole adsorbate is at best metastable. The barrier to this wasn't calculated and may be high, and other products may lie lower.", "binding": "It is split into C3H9Si (bonded to the surface's O) and H (bonded to the surface's Mo). Within the adsorbate 1 Si–H bond opened.", "energy_from_the_same_zero_eV": {"r²SCAN+rVV10": -1.88, "rev-vdW-DF2": -1.65, "vdW-DF2": -1.27}}, "log10_of_the_desorption_rate_per_s": {"about": "Only an estimate, which takes the binding energy for the barrier. Its prefactor of 1e16 per second is assumed, and could be off by two or three powers of ten. Each 0.1 eV of error in the energy is about another, and r²SCAN+rVV10 mostly binds too strongly, so the true rate is probably higher, and may lie outside the range. A reaction may come first.", "150 °C": {"r²SCAN+rVV10": 5, "range_over_the_functionals": [5, 8]}, "300 °C": {"r²SCAN+rVV10": 8, "range_over_the_functionals": [8, 10]}}, "in_r²SCAN+rVV10": {"geometry": {"about": "A bond here is a distance within 0.4 Å of the sum of two covalent radii, or 0.3 Å with H.", "binding": "1 of its H is bonded to 1 Mo of the surface.", "bonds_to_the_surface": {"adsorbate H (which had bonds to 1 Si) to surface Mo (which had 1 O among its neighbours)": {"ang": [1.99], "bond_index_ICOBI": [0.15]}}, "height_of_its_lowest_Si_over_the_outermost_O_ang": 2.17, "its_most_changed_bonds_free_and_adsorbed_ang": {"Si–H": [[1.492, 1.585]], "Si–C": [[1.87, 1.854], [1.87, 1.857], [1.87, 1.858]]}, "largest_move_in_the_slab_but_for_H_ang": {"Mo": 0.09}, "shortest_distance_to_its_periodic_images_ang": 6.54}, "parts_of_the_energy_eV": {"straining_the_slab": 0.07, "straining_the_adsorbate": 0.13, "joining_the_two_in_those_shapes": -1.14}, "rVV10's_term_within_the_whole_eV": -0.45, "bader_charges_e": {"net_on_the_adsorbate's_atoms": 0.09, "at_its_closest_bonds_before_and_after": {"adsorbate H (which had bonds to 1 Si)": [-0.72, -0.68], "surface Mo (which had 1 O among its neighbours)": [0.37, 0.45]}}, "dipole_of_the_free_adsorbate_debye": 0.62, "work_function_clean_and_covered_eV": [5.17, 4.27], "d_band_centre_of_the_clean_site_from_the_fermi_level_eV": {"Mo": -0.37}, "other_relaxed_structures": [{"binding": "No atom of it is within bonding distance of the surface, and it has no ordinary hydrogen bond.", "energy_from_the_same_zero_eV": -0.5}], "structure": {"about": "In Å, from the slab's nearest atom, with z along the outward normal.", "cell_ang": [[10.891, 0.0, 0.0], [-3.63, 10.268, 0.0], [0.0, 0.0, 29.0]], "adsorbate": ["Si -0.86 -0.10 3.28", "H -1.00 0.11 1.72", "C -2.61 0.11 3.88", "H -3.01 1.10 3.63", "H -2.62 0.00 4.97", "H -3.27 -0.63 3.44", "C 0.26 1.24 3.91", "H 0.00 2.21 3.49", "H 1.30 1.04 3.65", "H 0.17 1.30 5.00", "C -0.22 -1.82 3.56", "H 0.79 -1.94 3.15", "H -0.17 -2.01 4.63", "H -0.88 -2.57 3.12"], "nearest_atoms_of_the_slab": ["Mo 0.00 0.00 0.00", "Mo -2.60 -0.07 -0.02", "O 1.49 0.88 1.13", "O 2.34 -1.70 1.11", "O -3.12 -1.72 1.10", "O 0.52 3.43 1.10", "O -4.02 0.87 1.10", "O -2.21 -4.27 1.11", "Mo -0.90 2.62 -0.11", "Mo -1.69 -2.65 -0.03", "Mo 0.91 -2.53 -0.08", "Mo -3.50 2.49 -0.02"]}}, "as_the_other_functionals_relaxed_it": {"rev-vdW-DF2": {"lattice_longer_by_percent": 0.1, "bond_from_its_H_to_Mo_ang": 2.0}, "vdW-DF2": {"lattice_longer_by_percent": 2.7, "bond_from_its_H_to_Mo_ang": 2.09}}, "orbital_levels_from_the_vacuum_eV": {"about": "An empty level within 1.2 eV of the vacuum is left out.", "r²SCAN+rVV10": {"free_adsorbate": {"highest_filled": -7.49}}}, "runs_below": "They are those on the slab with its adsorbate, and any that ran out of memory. The references' had like inputs, and are left out with their warnings. The first steps were stopped after six on purpose, which the DFT code can call a failure.", "run_times": ["relaxations with a learned potential, and not DFT (86 atoms): 19 s on one shared H100.", "search for poses with the learned potential PET-MAD-S 1.6.0 and D3 (86 atoms): 783 s on 16 vCPUs (AMD EPYC).", "r²SCAN+rVV10 first steps from several poses in the DFT code, 4 runs (86 atoms): 955 to 3,809 s each on 8 vCPUs (AMD EPYC, Intel Xeon).", "r²SCAN+rVV10 relaxation, 8 runs (86 atoms): 171 to 1,869 s each on 8 vCPUs (AMD EPYC).", "r²SCAN+rVV10 single point, 6 runs (86 atoms): 238 to 1,066 s each on 16 vCPUs (AMD EPYC, Intel Xeon).", "run in the DFT code that needed more memory, 3 runs: 106 to 353 s each on 8 vCPUs (AMD EPYC).", "rev-vdW-DF2 relaxation, 2 runs (86 atoms): 698 to 1,425 s each on 8 vCPUs (Intel Xeon).", "rev-vdW-DF2 single point, 2 runs (86 atoms): 200 to 239 s each on 16 vCPUs (Intel Xeon).", "vdW-DF2 relaxation, 2 runs (86 atoms): 220 to 1,856 s each on 16 vCPUs (AMD EPYC, Intel Xeon).", "vdW-DF2 single point, 2 runs (86 atoms): 102 to 279 s each on 16 vCPUs (Intel Xeon)."]}